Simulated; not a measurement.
{"material": "A free film of monoclinic (P2₁/c) ZrO2 with (011) faces, 8 layers of cations thick, at its crystal's own lattice, with 1 × (HF taken up) on each face of the cell", "series": ["A free film of monoclinic (P2₁/c) ZrO2 with (011) faces, 8 layers of cations thick, at its crystal's own lattice, with both faces ended alike. What changes is the ending.", "A free film of a compound in the phase monoclinic (P2₁/c) with (011) faces, 8 layers of cations thick, at its crystal's own lattice, with 1 × (HF taken up) on each face of the cell. What changes is the compound.", "A free film of monoclinic (P2₁/c) ZrO2 with (011) faces, 8 layers of cations thick, at its crystal's own lattice, with n × (HF taken up) on each face of the cell. What changes is the number n.", "A free film of ZrO2 with faces that come from the fluorite cube's {110}, 8 layers of cations thick, at its crystal's own lattice, with 1 × (HF taken up) on each face of the cell. What changes is the phase and its face."], "method": "Plane-wave PAW DFT in VASP 6.6.1, with static nuclei and a 600 eV cutoff, on a neutral periodic film of Zr16O32F2H2 with 14 Å of vacuum and a dipole correction. It was cut from the crystal's r²SCAN+rVV10 structure (indexed on a cell of 5.130, 5.234 and 5.291 Å at 90.0°, 99.1° and 90.0°), with a face of 5.130 × 7.442 Å at 83.5°. Energies are on a 3×1 k-mesh that is shifted off Γ. Levels are on a 2×2 one with Γ, which can miss a band's edge, and so are HSE06's energies, as differences from r²SCAN+rVV10's. One-shot HSE06 is HSE06's energy and levels on r²SCAN+rVV10's orbitals, without self-consistency. There is no vibrational energy, substrate or electrode. The learned potential PET-MAD, with an electrostatic term of ours, relaxed 423 arrangements of a face on 1 cut of the crystal, with the inside held, and then 48 whole films. With its steps, r²SCAN+rVV10 relaxed 2 structures, and this is the lowest that keeps the phase. The others ended +0.13 eV from it. No larger cell was searched, and no other phase unless the film fell into it. Every atom was free, with no symmetry. The other functionals' values are single points on that structure and on its crystal's. By our own marks, a film keeps its phase if at most a twentieth of its middle layers' bonds break, as few are new, and as vectors they lie within 0.42 Å of the crystal's on average. A bond that moves by over 1.2 Å counts as broken.", "known_errors": ["We have no measured energy for this sort of ending.", "The crystals' ionisation energies in HSE06, one-shot or self-consistent, against 9 from photoemission on oxides and GaN: 7% off on average (our mark is 10%), and 3 are too large in size; the changes between them are 71% off (mark 50%), and 24 of 27 go the right way. This missed our marks.", "A search with twice the effort, from another seed, found a lower form, by over 0.02 J/m², in 3 of 34 films with an ending or moved ions that keep their phase. The largest gain was 0.09 J/m², or 8% of their mean surface energy.", "The records give the forms so found, but a film with no such start may have missed as much.", "With hydrogen on the faces, the levels depend on which of several nearly tied arrangements is lowest. In 33 of our first 94 watered films with several forms, those within 0.1 eV of each other differed by over 0.5 eV in the vacuum's step, and by up to 1.9 eV, or 30% of an ionisation energy.", "In PBEsol, Quantum ESPRESSO's energies for each area differ from VASP's by 1.1% on average, in 82 of our bare films.", "On average over the 319 of our bare ZrO2 films that had both, one-shot HSE06 differs from self-consistent HSE06 by 0.2% in the energy for each area, +0.05 eV (+0.6%) in the ionisation energy and +0.12 eV (+2.4%) in the gap."], "thickness_at_the_crystal's_density_nm": 1.48, "r²SCAN+rVV10_phase": "Of the 78 bonds that its middle has as cut, it has broken 0, and it has made 0 new. As vectors they lie 0.08 Å from the crystal's. The coordination there is 6.7. So it keeps its phase.", "energies": {"about": "The film's energy over that of its crystal and the gases, for the area of its two faces, so it's their mean. The cell takes up 2 HF, as free molecules at 0 K.", "surface_energy_J_per_m2": {"r²SCAN+rVV10": 0.603, "r²SCAN": 0.419, "PBEsol": 0.397, "LDA": 0.486, "one-shot HSE06": 0.343, "spread_as_percent_of_the_main_value": 43}, "the_compound's_usual_phase": "monoclinic (P2₁/c)", "the_film's_energy_over_that_phase's_crystal_and_the_gases_meV_per_cation": {"r²SCAN+rVV10": 178.4, "r²SCAN": 123.9, "PBEsol": 117.5, "LDA": 143.9, "one-shot HSE06": 101.6}, "coverage": "2.64 × (HF taken up) per nm²", "energy_of_the_change_from_the_bare_film_eV": {"for": "each (HF taken up)", "r²SCAN+rVV10": -2.838, "r²SCAN": -2.771, "PBEsol": -2.589, "LDA": -2.848, "one-shot HSE06": -2.706, "methods_agree_on_the_sign": "yes"}}, "r²SCAN+rVV10_stress": {"about": "The film's stress beyond its crystal's, as the mean of its two faces. It's positive where a face would shrink, and x is along the cell's first axis.", "surface_stress_N_per_m": {"xx": -1.78, "yy": 1.58, "xy": 0.11}}, "levels_eV": {"the_top's_vacuum_over_the_bottom's": {"r²SCAN+rVV10": 0.0, "r²SCAN": 0.0, "PBEsol": 0.0, "LDA": 0.0}, "about_the_edges": "Against the vacuum beside each face. The film's own edges are its last filled and first empty levels, wherever in the film they lie. The crystal's edges are those of the bulk, placed by the mean potential at the middle layers' cations, so they leave out surface states and confinement.", "the_film's_own_edges": {"r²SCAN+rVV10": {"top": {"ionisation_energy": 7.6, "electron_affinity": 3.31}, "bottom": {"ionisation_energy": 7.6, "electron_affinity": 3.32}, "gap": 4.28}, "one-shot HSE06": {"top": {"ionisation_energy": 8.34, "electron_affinity": 2.87}, "bottom": {"ionisation_energy": 8.34, "electron_affinity": 2.88}, "gap": 5.47}}, "the_crystal's_edges": {"r²SCAN+rVV10": {"top": {"ionisation_energy": 7.58, "electron_affinity": 3.43}, "bottom": {"ionisation_energy": 7.58, "electron_affinity": 3.43}, "gap": 4.15}, "one-shot HSE06": {"top": {"ionisation_energy": 8.31, "electron_affinity": 2.99}, "bottom": {"ionisation_energy": 8.31, "electron_affinity": 3.0}, "gap": 5.31}}, "change_in_the_crystal's_ionisation_energy_from_the_bare_film_as_the_faces'_mean": {"r²SCAN+rVV10": 1.29, "one-shot HSE06": 1.29, "methods_agree_on_the_sign": "yes"}}, "r²SCAN+rVV10_structure": {"about": "Coordinations are Hoppe's effective ones, with their weighted bond lengths. An anion's charge is Bader's, with its hydrogens'. A face's anions are those down to 1.2 Å under its outer layer of cations.", "space_group_within_0.05_A": "P-1", "its_cut_leaves_two_like_faces": true, "the_crystal": {"coordination": 6.7, "bond_A": 2.143, "bader_charge_e": 2.67, "anions": ["4 O on 3 cations at 2.10 Å, -1.31 e", "4 O on 4 cations at 2.21 Å, -1.36 e"]}, "layers_of_cations_from_the_top": {"coordination": [5.8, 6.7, 6.8, 6.7, 6.7, 6.8, 6.7, 5.8], "bond_A": [2.092, 2.141, 2.14, 2.141, 2.141, 2.14, 2.141, 2.092], "bader_charge_e": [2.68, 2.67, 2.68, 2.67, 2.67, 2.68, 2.67, 2.68]}, "spacings_between_them_A": [1.428, 2.207, 1.533, 2.166, 1.533, 2.207, 1.427], "their_changes_from_the_crystal's_percent": [-8.0, 2.8, -1.2, 0.9, -1.2, 2.8, -8.0], "each_face's_anions_and_any_foreign_ones_inside": {"top": ["1 F on 1 cation at 1.93 Å, -0.72 e", "4 O on 3 cations at 2.11 Å, -1.32 e", "1 OH on 2 cations at 2.19 Å, -0.68 e"], "bottom": ["1 F on 1 cation at 1.93 Å, -0.72 e", "4 O on 3 cations at 2.11 Å, -1.32 e", "1 OH on 2 cations at 2.19 Å, -0.68 e"]}, "cell_A": [[5.13, 0.0, 0.0], [0.84, 7.395, 0.0], [0.0, 0.0, 30.6]], "fractional_positions": {"F": "0.5224 0.8988 0.7709; 0.4111 0.6135 0.2291", "H": "0.2332 0.5787 0.7490; 0.7004 0.9327 0.2510", "O": "0.2688 0.4988 0.7245; 0.8493 0.1253 0.7122; 0.7689 0.6330 0.7073; 0.3894 0.1609 0.6873; 0.2714 0.8368 0.6815; 0.9198 0.3630 0.6511; 0.8179 0.8806 0.6473; 0.4325 0.4768 0.6431; 0.3324 0.0109 0.6002; 0.9538 0.6212 0.5945; 0.8533 0.1415 0.5888; 0.4895 0.6641 0.5635; 0.3602 0.3417 0.5578; 0.9959 0.8651 0.5319; 0.8968 0.3874 0.5267; 0.5182 0.9936 0.5213; 0.4158 0.5182 0.4787; 0.0371 0.1244 0.4732; 0.9380 0.6467 0.4681; 0.5738 0.1701 0.4422; 0.4443 0.8477 0.4365; 0.0806 0.3702 0.4112; 0.9801 0.8905 0.4055; 0.6015 0.5009 0.3997; 0.5014 0.0348 0.3569; 0.1159 0.6311 0.3527; 0.0140 0.1486 0.3489; 0.6624 0.6749 0.3185; 0.5444 0.3507 0.3126; 0.1649 0.8786 0.2926; 0.0846 0.3864 0.2877; 0.6650 0.0128 0.2754", "Zr": "0.6033 0.9151 0.7096; 0.6206 0.3712 0.6988; 0.0740 0.6254 0.6626; 0.0840 0.0853 0.6525; 0.6824 0.4181 0.5902; 0.6880 0.8774 0.5807; 0.1635 0.1290 0.5406; 0.1693 0.5888 0.5301; 0.7645 0.9230 0.4699; 0.7704 0.3828 0.4593; 0.2459 0.6344 0.4192; 0.2516 0.0935 0.4098; 0.8499 0.4262 0.3474; 0.8599 0.8863 0.3374; 0.3133 0.1403 0.3011; 0.3304 0.5966 0.2904"}}, "run_times": ["a crystal's r²SCAN+rVV10 relaxation in VASP, with steps from PET-MAD (12 atoms): 274 s on 16 vCPUs (AMD EPYC).", "a search of the faces with the learned potential PET-MAD, 5 runs (48 to 52 atoms): 86 to 241 s each on 16 vCPUs (AMD EPYC, Intel Xeon).", "a film's r²SCAN+rVV10 relaxation in VASP, with steps from PET-MAD, 3 runs (48 to 52 atoms): 653 to 1,329 s each on 16 vCPUs (AMD EPYC).", "relaxations with the learned potential PET-MAD, 3 runs (48 to 52 atoms): 33 to 54 s each on 8 vCPUs (AMD EPYC, Intel Xeon).", "a film's single points in VASP, in r²SCAN+rVV10, r²SCAN, PBEsol and the LDA, with Bader's charges by critic2, 2 runs (48 to 52 atoms): 1,017 to 1,261 s each on 16 vCPUs (AMD EPYC).", "a film's one-shot HSE06 single point in VASP, after one in r²SCAN+rVV10, 2 runs (48 to 52 atoms): 877 to 1,215 s each on 16 vCPUs (AMD EPYC).", "a crystal's single points in VASP, in r²SCAN+rVV10, r²SCAN, PBEsol and the LDA, with Bader's charges by critic2 (12 atoms): 224 s on 8 vCPUs (AMD EPYC).", "a crystal's one-shot HSE06 single point in VASP, after one in r²SCAN+rVV10, 2 runs (12 atoms): 176 to 197 s each on 8 vCPUs (AMD EPYC).", "a crystal's single points in VASP, in r²SCAN+rVV10, r²SCAN, PBEsol and the LDA, with Bader's charges by critic2 (12 atoms): 179 s on 16 vCPUs (AMD EPYC).", "a film's HSE06 single point in VASP, after one in r²SCAN+rVV10 (48 atoms): 4,345 s on 32 vCPUs (AMD EPYC).", "a crystal's HSE06 single point in VASP, after one in r²SCAN+rVV10 (12 atoms): 1,175 s on 32 vCPUs (AMD EPYC).", "a molecule's r²SCAN+rVV10 relaxation in VASP, and its single points in the other functionals (2 atoms): 496 s on 16 vCPUs (AMD EPYC)."]}